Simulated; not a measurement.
{"formula": "CuCrRuO6", "space_group": "P-31c", "property": "magnetic moments under pressure", "method": {"name": "r²SCAN, from cells of slightly less and more volume with the shape and atoms relaxed, at 0 K", "program": "dft", "known_error": "In our tests of r²SCAN on three strongly magnetic metals, the net moment's fall with pressure was within 12% of the measured one in two of them, but three times too small in YFe₂, and in 29 crystals whose d ln m/d ln V was 1 or more, another meta-GGA found no magnetic order in half, and typically differed by a factor of two in the rest."}, "notes": ["The remaining notes are on the crystal's structure and ground state.", "r²SCAN binds monovalent Cu in oxides too weakly against divalent Cu and the metal, by about 0.1 eV for each Cu atom in our test against measurement. So it makes Cu₂O unstable against CuO and Cu, though the real one is stable.", "Without a U, r²SCAN can turn an insulating oxide or halide with moments into a metal.", "r²SCAN can give a metal moments that are too large, or that the real one lacks, and can choose the wrong order."], "caution": "Some of these results are doubtful; see the notes after them.", "values": {"log_moment_slope_with_log_volume": null, "hydrostatic_bulk_modulus_GPa": 132}, "structure": {"cell": {"a": 4.901, "c": 8.605}, "sites": [["Cu", "2b", 0, 0, 0], ["Cr", "2c", "1/3", "2/3", 0.25], ["Ru", "2d", "2/3", "1/3", 0.25], ["O", "12i", -0.008, 0.3463, 0.6296]], "relaxed_in": "r²SCAN", "starting_structure": "a calculated one from the Alexandria database"}, "ground_state": {"method": "r²SCAN", "program": "dft", "energy_above_hull_meV_per_atom": 133, "magnetic_order": "antiferromagnetic"}, "notes_on_the_results": {"notes": ["With 2% less and more volume (steps of 0.02 in ln V), and the shape and atoms relaxed, in the same magnetic order, the pressure changes by +3.02 and −2.27 GPa, which is a bulk modulus of 132 GPa. Each 1% of volume changes a by 0.25% and c by 0.49%.", "The integral of the spin density's size, which is 0.56 μB per atom, changes by +0.88% when squeezed and by −1.63% when stretched. Those make no single slope, as where the spin state changes. The squeezed side alone gives a d ln m/d ln V of −0.44 and the stretched side −0.82, and neither counts as a result.", "Its elastic constants give a hydrostatic bulk modulus of 140 GPa instead, so the modulus and any slopes are rough.", "The remaining notes are on the crystal's structure and ground state.", "In its magnetic order, a distortion strains the crystal by up to 1.7% and shifts atoms by up to 0.07 Å, which is averaged out in the structure that is given.", "The ground state leaves out spin–orbit coupling, which is strong on Ru, and can change or remove the moments, and with them the order and any gap."]}, "run_times": {"this_property": ["r²SCAN relaxation in a fixed cell, 9 runs (36 atoms, 224 k-points, spin-polarised): from 65 s (4 steps) to 6.8 min (8 steps) on 16 vCPUs, summing to 27 min."]}}